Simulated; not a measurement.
{"formula": "Ag2B2SeS3", "space_group": "C2", "property": "surface energy and band edges", "of": {"face": "(2 0 -1)", "termination": "half a plane of Se, with B at 0.61 Å beneath it as cut"}, "method": {"name": "r²SCAN on a slab, with HSE06 for the band edges that are marked so", "program": "dft", "known_error": "In our tests on ten faces, ionisation energies were on average 0.4 eV off in HSE06 and 0.8 in r²SCAN, and up to 1.1 and 1.7 too low (MgO), and seven faces' affinities 0.3 and 0.4 eV off on average, and up to 0.9 and 1.2; the surface energy is untested."}, "notes": ["The band edges are the crystal's own, and leave out the face's states in the gap.", "The cut leaves half of one plane on each side, and a face that ends in a whole plane can have very different values.", "The cut breaks 6.9 B–S (1.94 Å), 3.4 Ag–Se (2.67 Å) and 3.4 B–Se (2.12 Å) bonds per nm², besides 3.4 Ag–Se (3.45 Å) contacts, for the two new faces together.", "The slab is bare and stoichiometric. A learned potential (PET-OMat) chose its cut and starting positions, from which r²SCAN relaxed it, with its middle held. A reconstruction may have been missed.", "The remaining notes are on the crystal's structure and ground state.", "r²SCAN puts Cu's and Ag's filled d levels too high, so such a compound's gap is typically 0.6 to 1.1 eV too narrow, and can close."], "caution": "Some of these results are doubtful; see the notes after them.", "values": {"surface_energy_J_per_m2": 0.37, "ionisation_energy_eV": 5.77, "electron_affinity_eV": 3.6, "ionisation_energy_hse06_eV": 6.16, "electron_affinity_hse06_eV": 3.42, "gap_at_face_eV": 1.88, "empty_surface_states_below_conduction_bottom_eV": 0.3, "tensile_surface_stress_averaged_over_directions_N_per_m": 1.1, "outer_atoms_move_out_from_slab_middle_A": {"Se": -0.16}}, "structure": {"cell": {"a": 10.075, "b": 5.472, "c": 5.699, "beta": 121.21}, "sites": [["Ag", "4c", 0.1391, 0, 0.8991], ["B", "4c", 0.1289, 0.463, 0.3893], ["Se", "2a", 0, 0.6348, 0], ["S", "2b", 0, 0.296, 0.5], ["S", "4c", 0.2593, 0.2235, 0.3529]], "relaxed_in": "r²SCAN", "starting_structure": "a guess, made by putting other elements into a known structure and scaling its cell", "slab": {"atoms": 80, "thickness_A": 23.2, "surface_cell": {"a": 5.47, "b": 10.6, "gamma": 90.0}}}, "ground_state": {"method": "r²SCAN", "program": "dft", "energy_above_hull_meV_per_atom": 83, "magnetic_order": "none"}, "notes_on_the_results": {"notes": ["Relaxing moves S atoms by up to 1.4 Å, so the values are of a face that has rearranged, and may no longer end as it was cut."]}, "run_times": {"this_property": ["The learned potential PET-OMat, first guess at the structure, which DFT may not use (8 atoms): 10 s on 4 vCPUs (AMD EPYC).", "The learned potential PET-OMat, screening and relaxations of candidate slabs, 4 runs (at most 128 atoms): from 1.7 min (1 face) to 8.3 min (14 faces) on 16 vCPUs, summing to 14 min.", "r²SCAN single point, 10 runs (cell with vacuum): from 8 s (48 atoms, 6 k-points) to 25 s (80 atoms, 8 k-points) on 16 vCPUs, summing to 2.7 min.", "r²SCAN single point, 6 runs: from 7 s (8 atoms, 80 k-points) to 42 s (56 atoms, 3 k-points, cell with vacuum) on 4 vCPUs (Intel Xeon), summing to 2.2 min.", "r²SCAN relaxation in a fixed cell, 6 runs (cell with vacuum): from 9 s (24 atoms, 9 k-points, 6 steps) to 62 s (80 atoms, 6 k-points, 7 steps) on 16 vCPUs, summing to 3.2 min.", "r²SCAN single point with band energies, 3 runs (cell with vacuum): from 32 s (40 atoms, 16 k-points, bands at 38 k-points) to 2.1 min (80 atoms, 8 k-points, bands at 18 k-points) on 16 vCPUs, summing to 4.2 min.", "r²SCAN single point with band energies, 2 runs (8 atoms, bands at 1 k-point): 7 s (48 k-points) and 9 s (75 k-points) on 4 vCPUs (Intel Xeon).", "HSE06 single point with band energies (8 atoms, 75 k-points, bands at 6 k-points): 14 s on 16 vCPUs (AMD EPYC).", "HSE06 single point, 3 runs (cell with vacuum): from 19 s (24 atoms, 9 k-points) to 94 s (56 atoms, 3 k-points) on 16 vCPUs, summing to 3.0 min.", "Together these used 7.6 vCPU-hours.", "These runs were for 5 cuts of its faces together."]}}